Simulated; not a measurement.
{"material": "amorphous P₀.₈Hf₀.₂O₂.₄ on GaN", "family": "amorphous insulators on GaN and silicon carbide", "design": {"channel": "GaN", "host": "P", "guest": "Hf", "share": 0.2, "nitrogen": 0}, "what": "one cell of amorphous P₀.₈Hf₀.₂O₂.₄", "formula": "Hf6O72P24", "method": "Quenched from the melt with the learned potential PET-MAD, which also gave the vibrations, and relaxed with its cell in r²SCAN (our DFT code). The gap with vibrations is from one snapshot, so its difference from the gap at rest is noisy. A gap is at Γ. It passes over one filled level for every 20 anions, and up to as many empty ones that are spread over fewer than ten atoms. The optical permittivity is from r²SCAN in VASP.", "check_against_measurements": {"summary": "Barriers for holes were compared with 18 photoemission values from three groups, mostly of simple oxides on GaN. A change of insulator within one group's values was 0.63 eV off, against 1.03 eV for predicting no change, but among the metal oxides alone it was hardly better than predicting no change. Barriers for electrons failed the same check (1.6 eV off, no better than no change), and oxynitrides, the interface's own dipole and the other properties are unchecked.", "properties": {"barrier for holes": {"bar": "missed, with an error in a change of 0.63 eV, where 0.5 was allowed and predicting no change gives 1.03", "least_change_taken_as_resolved": "0.65 eV"}}, "failed": {"barrier for electrons": "an error in a change of 1.63 eV, against a bar of 0.50 and 1.60 for predicting no change"}}, "known_limit": "Against 12 measured cases on GaN and SiC, ten of this method's conduction edges were within about 0.8 eV, as often high as low. MgO's was about 3 eV too low, and that of an oxide of Al and Ti 1.5 eV too high. So a change in the barrier for electrons between insulators was no better than predicting none.", "caveats": ["By our own rule, a cell is partly crystallised if its cations' strongest Bragg peak is over half a perfect crystal's. Glassy ones have 0.15 to 0.4 of it, and some lie between.", "The hybrid's gaps of these glasses can miss those of real films by about 2 eV either way. Silica's is 9.9 eV against a measured 8.9 (Afanas'ev and Stesmans, 2000), and MgO's barriers on GaN are 2.3 eV for holes and 0.1 for electrons, against a measured 1.2 and 2.8 (Supardan and colleagues, 2019)."], "quench_ps": 13.8, "partly_crystallised": false, "density_g_cm3": 2.5, "optical_permittivity_zz": 2.02, "gap_ev": {"r2scan": 5.089, "hse06": 6.226, "dielectric_dependent_pbe0": 9.64, "dielectric_dependent_pbe0_with_vibrations": 9.287}, "cations": {"Hf": {"anions_around": 6.333, "median_bond_angstrom": 2.086}, "P": {"anions_around": 4.0, "median_bond_angstrom": 1.55}}, "largest_force_left_ev_angstrom": 0.039, "structure_from_learned_potential": {"lattice_angstrom": [[12.75, 0.0, 0.0], [0.0, 12.75, 0.0], [0.0, 0.0, 12.75]], "sites_fractional": [["O", 0.4752, 0.5038, 0.0718], ["P", 0.0588, 0.5517, 0.7104], ["P", 0.988, 0.1826, 0.5938], ["O", 0.1895, 0.0285, 0.3859], ["P", 0.7945, 0.5298, 0.4554], ["O", 0.4087, 0.1965, 0.6066], ["O", 0.7982, 0.2464, 0.0967], ["Hf", 0.1738, 0.0744, 0.0222], ["O", 0.6767, 0.6166, 0.6786], ["O", 0.8962, 0.5562, 0.4125], ["P", 0.4003, 0.9712, 0.973], ["O", 0.7422, 0.805, 0.6123], ["O", 0.6711, 0.299, 0.3168], ["O", 0.0891, 0.0681, 0.872], ["O", 0.8778, 0.1938, 0.5726], ["P", 0.0442, 0.6436, 0.0822], ["O", 0.4421, 0.8627, 0.0043], ["O", 0.9484, 0.8487, 0.6364], ["P", 0.1065, 0.1124, 0.4137], ["O", 0.1462, 0.3658, 0.0622], ["O", 0.9316, 0.5971, 0.0422], ["P", 0.0841, 0.2895, 0.1314], ["O", 0.0152, 0.1414, 0.7064], ["O", 0.1167, 0.9284, 0.0164], ["O", 0.9859, 0.3354, 0.3997], ["O", 0.9571, 0.4895, 0.7131], ["O", 0.8551, 0.672, 0.6449], ["O", 0.0357, 0.756, 0.024], ["O", 0.1764, 0.0463, 0.1846], ["O", 0.8363, 0.5551, 0.8751], ["P", 0.8543, 0.7978, 0.6865], ["O", 0.2059, 0.1516, 0.7381], ["P", 0.3609, 0.8019, 0.6674], ["O", 0.2599, 0.7862, 0.7446], ["O", 0.7846, 0.4732, 0.5609], ["O", 0.6585, 0.5883, 0.0675], ["O", 0.803, 0.414, 0.2141], ["P", 0.1214, 0.994, 0.2738], ["O", 0.9693, 0.3471, 0.1388], ["P", 0.6965, 0.4028, 0.2803], ["O", 0.5006, 0.4703, 0.8788], ["O", 0.9964, 0.4499, 0.9261], ["O", 0.2376, 0.5907, 0.4745], ["O", 0.0493, 0.6497, 0.1951], ["O", 0.6345, 0.1773, 0.8811], ["P", 0.4409, 0.2283, 0.7104], ["Hf", 0.6022, 0.3433, 0.876], ["O", 0.1264, 0.2748, 0.2365], ["O", 0.3288, 0.0249, 0.0507], ["P", 0.2102, 0.4952, 0.5458], ["P", 0.11, 0.0758, 0.7577], ["O", 0.3626, 0.9025, 0.6136], ["P", 0.7363, 0.682, 0.6008], ["O", 0.1012, 0.5279, 0.5957], ["O", 0.7111, 0.4878, 0.3727], ["P", 0.52, 0.1497, 0.8972], ["O", 0.2633, 0.1722, 0.9254], ["O", 0.1663, 0.4106, 0.4611], ["P", 0.9016, 0.5093, 0.9626], ["O", 0.7218, 0.3932, 0.7899], ["O", 0.3423, 0.281, 0.776], ["O", 0.0761, 0.8332, 0.8483], ["O", 0.6082, 0.4583, 0.2112], ["O", 0.445, 0.771, 0.7488], ["P", 0.2438, 0.234, 0.8266], ["P", 0.4268, 0.5206, 0.9571], ["O", 0.4648, 0.1275, 0.7872], ["O", 0.1652, 0.7596, 0.555], ["Hf", 0.1604, 0.4545, 0.9359], ["O", 0.164, 0.3186, 0.8404], ["P", 0.262, 0.7155, 0.495], ["Hf", 0.1055, 0.8147, 0.6911], ["O", 0.8304, 0.8122, 0.7967], ["Hf", 0.7968, 0.5026, 0.7248], ["P", 0.8487, 0.3454, 0.1184], ["P", 0.1151, 0.8238, 0.9601], ["O", 0.1418, 0.5215, 0.7885], ["O", 0.4156, 0.6384, 0.9384], ["O", 0.344, 0.9468, 0.8699], ["O", 0.3489, 0.7042, 0.5874], ["P", 0.0827, 0.323, 0.4569], ["O", 0.5274, 0.3059, 0.7346], ["O", 0.4732, 0.2465, 0.9463], ["P", 0.6018, 0.4917, 0.0888], ["O", 0.0337, 0.0861, 0.32], ["O", 0.2235, 0.773, 0.9619], ["O", 0.048, 0.0951, 0.5197], ["O", 0.1278, 0.5859, 0.0184], ["Hf", 0.364, 0.7788, 0.8881], ["O", 0.0808, 0.8885, 0.2742], ["O", 0.2892, 0.4524, 0.6148], ["O", 0.0622, 0.2831, 0.5776], ["O", 0.8325, 0.4296, 0.0256], ["O", 0.3185, 0.471, 0.9551], ["O", 0.043, 0.6695, 0.7161], ["O", 0.295, 0.7655, 0.3991], ["O", 0.072, 0.1881, 0.0644], ["O", 0.1243, 0.9783, 0.6941], ["O", 0.1553, 0.2226, 0.4228], ["O", 0.729, 0.6459, 0.4861], ["O", 0.5027, 0.0435, 0.9575], ["O", 0.6289, 0.3926, 0.0263]]}, "structure_after_r2scan": {"lattice_angstrom": [[12.727, 0.427, -0.07], [0.427, 12.683, -0.445], [-0.07, -0.445, 12.233]], "sites_fractional": [["O", 0.4918, 0.5116, 0.0511], ["P", 0.0706, 0.5518, 0.7141], ["P", 0.9935, 0.2381, 0.6271], ["O", 0.1174, 0.0153, 0.4009], ["P", 0.7883, 0.5421, 0.4483], ["O", 0.4011, 0.1597, 0.5826], ["O", 0.8516, 0.2408, 0.0896], ["Hf", 0.1875, 0.0705, 0.0299], ["O", 0.6834, 0.5827, 0.6972], ["O", 0.8803, 0.5778, 0.3981], ["P", 0.4022, 0.9644, 0.9758], ["O", 0.7173, 0.7866, 0.6682], ["O", 0.672, 0.3029, 0.3183], ["O", 0.0916, 0.0715, 0.8807], ["O", 0.8942, 0.3017, 0.6407], ["P", 0.0317, 0.6608, 0.0845], ["O", 0.4468, 0.8512, 0.9903], ["O", 0.9173, 0.842, 0.659], ["P", 0.0684, 0.1292, 0.4216], ["O", 0.1705, 0.3764, 0.0817], ["O", 0.9274, 0.6103, 0.0285], ["P", 0.1131, 0.3056, 0.1536], ["O", 0.0124, 0.1685, 0.7257], ["O", 0.1307, 0.9262, 0.0234], ["O", 0.0165, 0.3639, 0.4316], ["O", 0.9762, 0.487, 0.7105], ["O", 0.8508, 0.6602, 0.6661], ["O", 0.0323, 0.7635, 0.014], ["O", 0.164, 0.0419, 0.2005], ["O", 0.834, 0.5229, 0.8691], ["P", 0.8413, 0.7841, 0.7239], ["O", 0.2042, 0.1362, 0.7366], ["P", 0.3385, 0.8153, 0.6451], ["O", 0.2452, 0.7921, 0.727], ["O", 0.7989, 0.4687, 0.5422], ["O", 0.6762, 0.5793, 0.0594], ["O", 0.8128, 0.4033, 0.2276], ["P", 0.0733, 0.0116, 0.2648], ["O", 0.9943, 0.3634, 0.1639], ["P", 0.6976, 0.4018, 0.2777], ["O", 0.5021, 0.4478, 0.8523], ["O", 0.0091, 0.4427, 0.9322], ["O", 0.2356, 0.5804, 0.4561], ["O", 0.0204, 0.684, 0.2009], ["O", 0.6378, 0.1443, 0.8639], ["P", 0.4383, 0.1947, 0.6901], ["Hf", 0.6079, 0.3166, 0.8503], ["O", 0.1587, 0.2956, 0.2627], ["O", 0.3425, 0.0234, 0.0706], ["P", 0.2363, 0.5019, 0.5487], ["P", 0.102, 0.0794, 0.7609], ["O", 0.3268, 0.9193, 0.6023], ["P", 0.7287, 0.6644, 0.633], ["O", 0.122, 0.5231, 0.5963], ["O", 0.7001, 0.4994, 0.3669], ["P", 0.5228, 0.1294, 0.8848], ["O", 0.2753, 0.1631, 0.9278], ["O", 0.2179, 0.3871, 0.483], ["P", 0.9071, 0.5033, 0.9635], ["O", 0.7253, 0.3601, 0.7679], ["O", 0.3426, 0.2588, 0.7635], ["O", 0.0682, 0.8486, 0.8444], ["O", 0.6158, 0.4496, 0.1934], ["O", 0.4312, 0.7828, 0.7218], ["P", 0.2502, 0.2215, 0.8271], ["P", 0.4349, 0.5148, 0.935], ["O", 0.465, 0.0992, 0.7709], ["O", 0.1412, 0.7536, 0.535], ["Hf", 0.1707, 0.4571, 0.9483], ["O", 0.172, 0.314, 0.8466], ["P", 0.2379, 0.7107, 0.4659], ["Hf", 0.0825, 0.817, 0.6808], ["O", 0.8384, 0.7959, 0.8422], ["Hf", 0.8141, 0.4574, 0.7091], ["P", 0.8782, 0.3462, 0.1276], ["P", 0.1144, 0.8244, 0.9549], ["O", 0.1526, 0.5262, 0.7995], ["O", 0.4204, 0.6299, 0.9045], ["O", 0.3244, 0.9473, 0.8799], ["O", 0.335, 0.7204, 0.5509], ["P", 0.116, 0.3274, 0.4782], ["O", 0.527, 0.2677, 0.7089], ["O", 0.4789, 0.234, 0.9356], ["P", 0.6173, 0.4868, 0.0704], ["O", 0.0084, 0.1325, 0.312], ["O", 0.2194, 0.7582, 0.9431], ["O", 0.993, 0.1502, 0.5228], ["O", 0.125, 0.5904, 0.038], ["Hf", 0.3587, 0.7729, 0.8686], ["O", 0.0015, 0.9309, 0.2373], ["O", 0.3245, 0.4953, 0.6238], ["O", 0.0944, 0.299, 0.6077], ["O", 0.8512, 0.4333, 0.0422], ["O", 0.3276, 0.4732, 0.9501], ["O", 0.0468, 0.6706, 0.7178], ["O", 0.2522, 0.7481, 0.3589], ["O", 0.101, 0.2008, 0.0824], ["O", 0.0926, 0.9847, 0.6824], ["O", 0.1573, 0.2064, 0.4418], ["O", 0.7148, 0.646, 0.5076], ["O", 0.5016, 0.0291, 0.949], ["O", 0.6452, 0.3838, 0.0008]]}, "run_times": ["r²SCAN and HSE06 on the channel's crystal in our DFT code (4 atoms): 11 s on 16 vCPUs (Intel Xeon).", "melt, quench and vibrations of the glass with PET-MAD, 6 runs (102 atoms): 901 to 1,815 s each on 4 vCPUs (AMD EPYC, Intel Xeon).", "r²SCAN relaxation of the glass in our DFT code, 6 runs (102 atoms): 179 to 1,545 s each on 16 vCPUs (AMD EPYC, Intel Xeon).", "levels of the glass in our DFT code, once with HSE06 and twice with dielectric-dependent PBE0, 6 runs (102 atoms): 426 to 597 s each on 16 vCPUs (Intel Xeon).", "melt and quench of the insulator on the channel with PET-MAD, 10 runs (296 atoms): 1,291 to 1,696 s each on 16 vCPUs (AMD EPYC, Intel Xeon).", "r²SCAN relaxation of the stack in our DFT code, 10 runs (386 atoms): 593 to 1,835 s each on 16 vCPUs (AMD EPYC, Intel Xeon)."]}